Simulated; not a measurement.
{"property": "how strain changes a hop's barrier", "host": "zinc-blende BN", "formula": "BN", "defect": "Ca on a site of B paired with a vacancy of B", "symbol": "Ca_B–v_B", "method": "Plane-wave PAW DFT, in a supercell of 256 sites with one k-point away from Γ, Gaussian smearing of 0.01 eV and no symmetry, at 0 K and without vibrations, dispersion or spin–orbit coupling. The starts are the lowest form and the highest saddle of the lowest path for long-range travel that a search with elastic bands had found in r²SCAN, without strain and with an older build. That path keeps the vacancy within 3.7 Å of the guest. r²SCAN relaxed the atoms to 0.005 eV/Å without strain, and to 0.01 at each strain of the series. The saddle, to twice those forces, came from a minimum-mode search that tested its curvature and order once but not its ends, and was mostly followed by relaxations across that mode and our own Newton steps along it. HSE06 and PBEsol each moved the atoms again, without strain. Each method has its own lattice and elastic constants, and its cutoff's middle is 570 eV in r²SCAN, 510 eV in HSE06 and 510 eV in PBEsol. Each relaxed cell was searched for lower electronic states. A strained one starts from the unstrained structure and magnetic order, so another form may come lower under strain. Dipoles come from the stress less the perfect supercell's, averaged over the defect's own symmetry. Charged formation energies have Kumagai and Oba's correction, with r²SCAN's static permittivity and its slope in the strain. Their dipoles take the band edge's own slope, in place of the program's estimated offset. A barrier is a plain difference of energies.", "known_error": "This kind missed its check against measurements. The main methods missed five measured migration volumes, all small, by 93% of their mean size on average. Only one was in a host with a gap, germanium, where r²SCAN has the right sign but over twice the size. No saddle's anisotropy was checked. A migration volume can depend on the supercell's size, mostly in oxides and Ge. In r²SCAN a larger supercell changed 13 of 77 migration volumes by over 10% and 0.5 Å³, with a median of 19% among those. Ten of them were among the 32 in oxides, and two among the five in Ge.", "definitions": "Strain and stress are positive in tension. The conventional cell's a lies along x and its b in the plane of x and y, and tensors are listed as xx, yy, zz, yz, xz and xy. The elastic dipole is minus the formation energy's slope in the strain, with the atoms' chemical potentials fixed. The relaxation volume is that energy's slope in the pressure, where 1 Å³ is 6.24 meV/GPa. It's the crystal's change of volume at a fixed number of sites. An atom's listed neighbours are only its nearest, and may leave out bonds that are over about a tenth longer. So these volumes and the series leave out the new site that a vacancy's atom may take elsewhere, which its formation volume and enthalpy would include. A charged defect's values depend on where its electrons go, and have the Fermi level tied to the valence band's top unless they name the conduction band. Where a strain splits either edge, dipoles and slopes take its mean. The barrier is the saddle's energy over the lowest form's, which needn't lie beside it, and leaves out the defect's formation. The migration dipole is the saddle's less the mean over the lowest form's orientations, and a positive migration volume means that pressure raises the barrier. Under biaxial strain the crystal is a film on the named plane with a free face, and under uniaxial stress a bar along the named direction with free sides, both by linear elasticity. Slopes are for the printed orientation under each equivalent plane or direction. The series takes at each sign the one that lowers the energy most, as if the defect could turn, and does so for the form and the saddle separately, so it gives the easiest copy of this hop, which needn't be enough for long-range travel. The barrier's slopes hold only while a strain splits the lowest form's orientations by less than kT.", "notes": ["This charge needn't be the stable one at a given Fermi level."], "host_crystal": {"space_group": "F-43m", "a_b_c_Å": {"r²SCAN": [3.61, 3.61, 3.61], "HSE06": [3.596, 3.596, 3.596], "PBEsol": [3.606, 3.606, 3.606]}, "volume_per_atom_Å3": {"r²SCAN": 5.88, "HSE06": 5.81, "PBEsol": 5.86}, "bulk_modulus_GPa": {"r²SCAN": 390, "HSE06": 404, "PBEsol": 386}, "elastic_constants_in_r²SCAN_GPa": {"C11": 823, "C12": 174, "C44": 467}, "band_gap_eV": {"r²SCAN": 5.0, "HSE06": 5.8, "PBEsol": 4.29}, "gap_under_pressure_meV_per_GPa": {"r²SCAN": 3.3, "HSE06": 3.3, "PBEsol": 2.7}}, "lowest_form": {"charge": -4, "net_spin_μB": 0, "structure_in_r²SCAN": {"point_group_within_0.04_Å": "mm2", "in_words": "One Ca lies between the sites, with 1 N at 1.83 Å, 4 N at 2.13 Å, 2 B at 2.22 Å, 1 N at 2.55 Å and 2 B at 2.56 Å. One N lies between the sites, with 2 B at 1.33 Å and 1 Ca at 1.83 Å. A site of B, which in the perfect crystal has 4 neighbours at a mean 1.56 Å, is empty, with 1 N at 1.67 Å and 2 N at 1.82 Å from its middle. A second has the same distances. A site of N, which in the perfect crystal has 4 neighbours at a mean 1.56 Å, is empty, with 2 B at 1.69 Å from its middle.", "nearest_atoms_Å": ["N 0.00 0.00 -1.17", "Ca 0.00 0.00 0.67", "B 0.90 -0.90 -1.54", "B -0.90 0.90 -1.54", "N 1.85 1.85 -0.53", "N -1.85 -1.85 -0.53", "N 1.95 -0.15 1.53", "N -0.15 1.95 1.53", "N 0.15 -1.95 1.53", "N -1.95 0.15 1.53", "B 1.01 -1.01 2.37", "B -1.01 1.01 2.37", "N 0.00 0.00 3.22"]}, "Bader_charges_and_volumes_in_r²SCAN": "Ca +1.33 e and 8.6 Å³; N -2.21 e and 9.8 Å³; the perfect host's B +2.26 e and 1.5 Å³; the perfect host's N -2.26 e and 10.3 Å³", "elastic_dipole_eV": {"r²SCAN": [42.4, 42.4, 64.8, 0.0, 0.0, -14.9], "HSE06": [43.2, 43.2, 65.3, 0.0, 0.0, -15.1], "PBEsol": [39.8, 39.8, 60.6, 0.0, 0.0, -14.1]}, "relaxation_volume_Å3": {"r²SCAN": 20.5, "HSE06": 20.1, "PBEsol": 19.4}, "relaxation_volume_with_the_Fermi_level_at_the_conduction_band_Å3": {"r²SCAN": 18.3, "HSE06": 17.9, "PBEsol": 17.6}}, "saddle": {"charge": -4, "net_spin_μB": 0, "structure_in_r²SCAN": {"point_group_within_0.04_Å": "1", "in_words": "One Ca has 3 N at 1.91 to 1.97 Å, 1 N at 2.23 Å, 2 B at 2.32 to 2.34 Å, 6 B at 2.52 to 2.75 Å and 3 N at 2.54 to 2.64 Å, and lies 0.54 Å from a site of B, which in the perfect crystal has 4 neighbours at a mean 1.56 Å. One B lies between the sites, with 1 N at 1.41 Å and 1 N at 1.70 Å. A site of B, which in the perfect crystal has 4 neighbours at a mean 1.56 Å, is empty, with 4 N at 1.63 to 1.71 Å from its middle. A site of B, which in the perfect crystal has 4 neighbours at a mean 1.56 Å, is empty, with 4 N at 1.62 to 1.73 Å from its middle. The host's other largest moves are N by 0.56 Å, N by 0.47 Å and N by 0.40 Å.", "nearest_atoms_Å": ["B 0.59 0.13 -0.35", "Ca -1.79 -0.39 0.26", "N 0.57 0.09 1.06", "N -0.84 0.24 -1.27", "N 2.36 0.23 -0.94", "N 0.52 -1.66 -0.94", "N 2.48 -1.76 1.04", "N -1.33 1.98 1.06", "N 0.74 1.98 -0.96", "N -3.31 0.37 1.21", "N -0.98 -1.93 1.16", "B -0.26 -0.83 -1.96", "N -3.07 -1.75 -0.95", "B -2.21 1.15 1.95", "B -0.20 -0.87 1.90", "B -1.93 1.04 -1.82", "B -0.25 -2.58 0.06", "B -3.96 1.07 0.11", "N -1.24 0.12 2.79", "B -3.97 -0.71 1.90"]}, "Bader_charges_and_volumes_in_r²SCAN": "Ca +1.30 e and 8.5 Å³; B +2.10 e and 2.0 Å³", "elastic_dipole_eV": {"r²SCAN": [41.6, 43.8, 65.7, -5.8, -18.4, -10.6], "HSE06": [41.6, 44.3, 66.5, -5.9, -18.6, -10.6], "PBEsol": [38.7, 40.3, 62.1, -6.0, -17.4, -10.4]}, "relaxation_volume_Å3": {"r²SCAN": 20.7, "HSE06": 20.1, "PBEsol": 19.5}, "relaxation_volume_with_the_Fermi_level_at_the_conduction_band_Å3": {"r²SCAN": 18.5, "HSE06": 18.0, "PBEsol": 17.8}}, "hop": {"largest_moves_between_its_ends": "B by (-1.7, 1.8, -0.1) Å and Ca by (-0.8, -0.9, -0.2) Å", "barrier_eV": {"r²SCAN": 4.03, "HSE06": 4.06, "PBEsol": 3.77}, "migration_dipole_eV": {"r²SCAN": [-8.2, -5.9, 16.0, -5.8, -18.4, -10.6], "HSE06": [-8.8, -6.2, 16.1, -5.9, -18.6, -10.6], "PBEsol": [-7.9, -6.3, 15.5, -6.0, -17.4, -10.4]}, "migration_volume_Å3": {"r²SCAN": 0.3, "HSE06": 0.1, "PBEsol": 0.2}, "slopes_of_the_barrier": {"meV_per_%_of_biaxial_strain": {"(0 0 1)": {"r²SCAN": 208, "HSE06": 221, "PBEsol": 212}, "(0 1 0)": {"r²SCAN": -103, "HSE06": -100, "PBEsol": -105}, "(1 0 0)": {"r²SCAN": -135, "HSE06": -138, "PBEsol": -128}}, "meV_per_%_of_strain_under_uniaxial_stress": {"[1 1 0]": {"r²SCAN": 210, "HSE06": 216, "PBEsol": 210}, "[1 -1 0]": {"r²SCAN": -1, "HSE06": 7, "PBEsol": 4}, "[1 0 -1]": {"r²SCAN": -235, "HSE06": -235, "PBEsol": -225}, "[0 1 1]": {"r²SCAN": -11, "HSE06": -11, "PBEsol": -6}, "[0 1 -1]": {"r²SCAN": -125, "HSE06": -128, "PBEsol": -124}, "[1 0 1]": {"r²SCAN": 131, "HSE06": 134, "PBEsol": 119}}}, "classical_rates_with_an_assumed_prefactor_of_1e13_per_s": {"at_400_°C": {"log10_of_hops_per_s": {"r²SCAN": -17.1, "HSE06": -17.4, "PBEsol": -15.2}, "factor_at_1_GPa_of_pressure": {"r²SCAN": 0.97, "HSE06": 0.98, "PBEsol": 0.98}, "range_of_the_methods_in_decades": 2.2}}}, "agreement_of_the_methods": "Each of the defect's volumes and slopes has 3 methods. Of the 12 that aren't close to zero, they agree on every sign, and their range is a median 5% of the largest size. With r²SCAN in a supercell of 512 sites with its own shape and k-point, the migration volume is 0.2 Å³ against 0.3, which differs by 0% of the host's volume per atom. Its dipole's components change by up to 0.6 eV and its principal values by 0.5, of at most 25.9. The barrier there is 4.01 eV against 4.03, a change of 0.3%.", "series_in_r²SCAN": {"hydrostatic_pressure": {"volume_change_%": [-1.5, 0.0, 1.5], "pressure_GPa": [6.04, 0.0, -5.69], "lowest_form": {"mean_distance_from_Ca_to_its_1_nearest_N_Å": [1.826, 1.835, 1.845], "mean_distance_from_an_empty_site_of_B_to_its_neighbours_less_any_that_has_left_its_site_Å": [1.757, 1.772, 1.787]}, "saddle": {"mean_distance_from_Ca_to_its_3_nearest_N_Å": [1.93, 1.94, 1.949], "mean_distance_from_an_empty_site_of_B_to_its_neighbours_less_any_that_has_left_its_site_Å": [1.659, 1.671, 1.682]}, "barrier_eV": [4.035, 4.027, 4.016]}, "biaxial_strain_on_(0 0 1)_unless_another_is_named": {"strain_%": [-2.0, -1.0, 0.0, 1.0, 2.0], "stress_GPa": [-19.91, -9.59, 0.0, 8.9, 17.17], "volume_change_per_unit_strain": 1.58, "lowest_form": {"plane": ["(0 0 1)", "(0 0 1)", null, "(0 1 0)", "(0 1 0)"], "mean_distance_from_Ca_to_its_1_nearest_N_Å": [1.817, 1.826, 1.835, 1.846, 1.856], "mean_distance_from_an_empty_site_of_B_to_its_neighbours_less_any_that_has_left_its_site_Å": [1.74, 1.756, 1.772, 1.788, 1.804]}, "saddle": {"plane": ["(0 0 1)", "(0 0 1)", null, "(1 0 0)", "(1 0 0)"], "mean_distance_from_Ca_to_its_3_nearest_N_Å": [1.922, 1.93, 1.94, 1.951, 1.965], "mean_distance_from_an_empty_site_of_B_to_its_neighbours_less_any_that_has_left_its_site_Å": [1.65, 1.66, 1.671, 1.683, 1.695]}, "barrier_eV": [4.022, 4.026, 4.027, 3.98, 3.896]}, "uniaxial_stress_along_[1 1 0]_unless_another_is_named": {"strain_%": [-1.0, 0.0, 1.0], "stress_GPa": [-9.6, 0.0, 8.99], "volume_change_per_unit_strain": 0.79, "lowest_form": {"direction": ["[1 1 0]", null, "[1 0 -1]"], "mean_distance_from_Ca_to_its_1_nearest_N_Å": [1.834, 1.835, 1.842], "mean_distance_from_an_empty_site_of_B_to_its_neighbours_less_any_that_has_left_its_site_Å": [1.768, 1.772, 1.781]}, "saddle": {"direction": ["[1 1 0]", null, "[1 0 -1]"], "mean_distance_from_Ca_to_its_3_nearest_N_Å": [1.937, 1.94, 1.948], "mean_distance_from_an_empty_site_of_B_to_its_neighbours_less_any_that_has_left_its_site_Å": [1.667, 1.671, 1.679]}, "barrier_eV": [4.064, 4.027, 3.854]}}, "run_times": ["r²SCAN relaxation and search for lower states of the perfect supercell, in the DFT code (256 atoms): 100 s on 8 vCPUs (AMD EPYC).", "r²SCAN relaxation and search for lower states, in the DFT code (255 atoms): 169 s on 8 vCPUs (AMD EPYC 9755).", "r²SCAN relaxations and searches for lower states under strain of the perfect supercell, in the DFT code, 6 runs (256 atoms): 153 to 431 s each on 8 vCPUs (AMD EPYC).", "r²SCAN relaxations and searches for lower states under strain, in the DFT code (255 atoms): 1,145 s on 8 vCPUs (AMD EPYC 9755).", "r²SCAN saddle search and search for lower states, in the DFT code (255 atoms): 667 s on 8 vCPUs (AMD EPYC 9755).", "r²SCAN saddle searches and searches for lower states under strain, in the DFT code (255 atoms): 1,798 s on 8 vCPUs (AMD EPYC 9755).", "HSE06 relaxation and search for lower states of the perfect supercell, in the DFT code (256 atoms): 29 s on one H200.", "HSE06 relaxation and search for lower states, in the DFT code (255 atoms): 31 s on one H100.", "HSE06 saddle search and search for lower states, in the DFT code (255 atoms): 42 s on one H100.", "PBEsol relaxation and search for lower states of the perfect supercell, in the DFT code (256 atoms): 63 s on 8 vCPUs (AMD EPYC).", "PBEsol relaxation and search for lower states, in the DFT code (255 atoms): 131 s on 8 vCPUs (AMD EPYC 9755).", "PBEsol saddle search and search for lower states, in the DFT code (255 atoms): 156 s on 8 vCPUs (AMD EPYC 9755).", "r²SCAN relaxation and search for lower states of the perfect supercell, in the DFT code (512 atoms): 423 s on 16 vCPUs (Intel Xeon).", "r²SCAN relaxation and search for lower states, in the DFT code (511 atoms): 550 s on 16 vCPUs (AMD EPYC 9755).", "r²SCAN saddle search and search for lower states, in the DFT code (511 atoms): 478 s on 16 vCPUs (Intel Xeon 6975P-C)."]}